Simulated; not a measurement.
{"formula": "Cu2HgGeTe2Se2", "space_group": "C2", "property": "point defect", "of": {"defect": "Al on Ge's site"}, "method": {"name": "HSE06 supercell at one k-point, with the atoms held where r²SCAN+rVV10 left them after a search in PBEsol, and corrected for its size", "program": "VASP 6.6.1, with our DFT code for the band gap and the permittivities, and pydefect 0.10.1 for the correction", "known_error": "Only two deep acceptors' levels were checked, which were 0.06 and 0.13 eV deeper than measured; those tests had no host whose gap r²SCAN closes."}, "notes": ["Charges from +1 to −1 were calculated, in a supercell of 48 atoms whose images lie 11.1 Å apart. There, at one mean-value k-point, away from Γ, VASP relaxed eight defect structures with PBEsol, and then, with r²SCAN+rVV10, the best at each charge that the defect held. A relaxation stops, often at its first step in the second functional, once it is predicted to gain under 4 meV more in the first or 8 meV in the second, and that gain is counted. One that runs out of steps may have up to 50 meV left. The size correction (after Kumagai and Oba) uses a static permittivity of 16.2 to 19.0 by axis, from our DFT code's perturbation theory with r²SCAN. That functional gives this crystal next to no gap, so the permittivity is a rough one, from a coarse k-mesh that avoids the points of high symmetry.", "A shallow level's depth isn't the hybrid's own, since the model takes its mass and permittivity from the study in r²SCAN.", "The remaining notes are on the crystal's structure and ground state.", "r²SCAN+rVV10 puts Cu's and Ag's filled d levels too high, so such a compound's gap is typically 0.6 to 1.1 eV too narrow, and can close."], "caution": "Some of these results are doubtful; see the notes after them.", "structure": {"cell": {"a": 12.838, "b": 5.965, "c": 5.95, "beta": 116.75}, "sites": [["Cu", "4c", 0.2498, 0, 0.2773], ["Hg", "2a", 0, 0.5035, 0], ["Ge", "2b", 0, 0.0315, 0.5], ["Te", "4c", 0.1416, 0.7773, 0.8699], ["Se", "4c", 0.134, 0.2424, 0.3976]], "relaxed_in": "r²SCAN+rVV10", "starting_structure": "a calculated one from the Open Quantum Materials Database"}, "values": {"host_band_gap_eV": 0.42, "stable_charges": [0, -1], "transition_levels": [{"charges": "0/-1", "above_valence_band_eV": 0.06, "below_conduction_band_eV": 0.36, "kind": "shallow acceptor"}]}, "ground_state": {"method": "r²SCAN+rVV10", "program": "our DFT code", "energy_above_hull_meV_per_atom": 20, "magnetic_order": "none"}, "notes_on_the_results": {"notes": ["VASP then ran HSE06 on two of the defect's structures and on the perfect cell, with the atoms held. Those are the states that were stable in r²SCAN or might become so, and the hybrid hasn't tested any other charge. The valence-band top is the perfect cell's highest level, moved by r²SCAN's step from its k-point to the true top, and the gap of 0.4 eV is HSE06's by our DFT code. Spin–orbit coupling is left out, and may narrow that gap by up to a few tenths of an eV.", "As the Fermi level rises through the gap, the defect's charge goes from 0 to −1. (0/−1) is shallow: no deeper state of its hole was found, and a hydrogen-like model with a calculated band mass of 1.4 free-electron masses binds it by roughly 0.062 eV. No positive state was found to be stable in the gap.", "Counting from the valence-band top, the study from r²SCAN+rVV10's energies, in the same gap, has (0/−1) shallow, about 0.062 eV from the valence-band top by a hydrogen-like model.", "At a charge of −1, it has 2 Se at 2.38 Å and 2 Te at 2.60 Å, where Ge had 2 Se at 2.42 Å and 2 Te at 2.62 Å.", "In HSE06 some of the charge is in a band at a charge of 0, so that state is left out.", "These further numbers aren't settled. A state at a charge of 0 isn't counted, since some of the charge is in a band. If it is counted, then by HSE06's own states, at 0 and −1, (0/−1) lies 0.01 eV above the valence-band top. The energy of so spread a hole depends on the cell. At its one k-point, the perfect crystal's highest filled level lies 0.25 eV below the valence-band top, and the hole gains up to 0.11 eV by exchange with itself.", "With so narrow a gap in r²SCAN the bands are far from parabolic, so the band mass is rough, and so is a shallow level's depth. Only the nearest neighbours are listed, so longer bonds may be left out.", "In r²SCAN+rVV10 the crystal's bands meet or nearly do, so its step to the valence-band top is rough."]}, "run_times": {"this_property": ["Our DFT code, r²SCAN single point (8 atoms, 48 k-points): 11 s on 4 vCPUs (AMD EPYC).", "Our DFT code, r²SCAN single point (8 atoms, 432 k-points): 17 s on 16 vCPUs (AMD EPYC).", "Our DFT code, r²SCAN single point with band energies (8 atoms, 216 k-points, bands at 282 k-points): 35 s on 16 vCPUs (AMD EPYC).", "Our DFT code, r²SCAN single point with band energies, 3 runs (8 atoms): from 13 s (5×5×5 k-mesh, bands at 4 k-points) to 29 s (216 k-points, bands at 15 k-points) on 4 vCPUs (AMD EPYC), summing to 69 s.", "Our DFT code, HSE06 single point with band energies, 2 runs (8 atoms, 75 k-points): 2.3 min (bands at 2 k-points) and 2.4 min (bands at 5 k-points) on 16 vCPUs (AMD EPYC).", "Our DFT code, HSE06 single point (8 atoms, 75 k-points): 1.8 min on 16 vCPUs (AMD EPYC).", "Our DFT code, r²SCAN DFPT permittivity and Born charges with their ground state (8 atoms, 42 k-points): 3.1 min on 16 vCPUs (AMD EPYC).", "Our DFT code, r²SCAN DFPT Γ-point phonons with their ground state (8 atoms, 42 k-points): 14 min on 16 vCPUs (AMD EPYC).", "pydefect, finite-size charge corrections, 8 runs: 2 to 3 s each on 4 vCPUs, summing to 18 s.", "Its runs, timed or not, include those on the perfect crystal, and the semilocal search for the defect's structures."]}}